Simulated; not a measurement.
{"material": "ZnO with Mg on 50% of the cation sites, with the dopants filling adjacent basal planes in turn, stress-free", "wanted": "its permittivity, stiffness and piezoelectric constants", "series": ["ZnO with 24 Mg on cation sites, in a cell of 48 formula units, stress-free: the dopants' arrangement changes", "ZnO with n Mg on cation sites, in a cell of 48 formula units, with the dopants filling adjacent basal planes in turn, stress-free: the number n changes"], "method": "Plane-wave PAW DFT in our DFT code, at 0 K, in a neutral periodic cell of 48 formula units, Zn24Mg24O48, with a smooth cutoff centred at 570 eV (510 in HSE06). Structures were searched with the learned potential PET-MAD, and relaxed on the forces of r²SCAN+rVV10. The cell's a and c are relaxed, and it keeps its hexagonal shape. Values in r²SCAN, PBEsol, LDA and HSE06 are each relaxed again in that functional, on its own lattice. Gaps are between the last filled and the first empty level on four k-points that include Γ, after a search for lower electronic states. Optical permittivities and Born charges are by perturbation theory, on k-points that our DFT code refines. The ions' harmonic response, the stiffness and the Berry phases are by finite differences on a shifted 2×2×2 k-mesh, and in HSE06 on those four points.", "definitions": "Permittivities are relative and at fixed strain, stiffnesses are at fixed field, and piezoelectric constants are the proper ones. All are those of one domain, with no part from moving walls, hopping defects or a change of phase. Axis 3 is c, from a cation to the anion that it bonds along c, and the tensors are averaged about it. d33f = e33/C33 and e31f = e31 − e33·C13/C33 are a clamped film's, kt² = e33²/(e33² + ε₀·ε33·C33), and the sound speed is the longitudinal one at open circuit. The effective polar frequency is that at which one vibration with all the Born charges' strength would give the ions' part of the permittivity. The shifts are means along axis 3, for a field or a strain along it, and linearity is tested only there. Coordinations are Hoppe's effective ones.", "known_errors": ["Mean errors of r²SCAN+rVV10 against measurements at room temperature, with marks that were set beforehand: undoped wurtzites' stiffness, 5% on 15 values (mark 10%); undoped wurtzites' piezoelectric constants, 17% on 6 values (mark 20%); undoped wurtzites' static permittivity, 8% on 5 values (mark 15%); d33 in wurtzite alloys other than AlScN, 57% on 4 values (mark 30%), which misses; their gain in d33, 37% on 6 changes with doping (mark 50%); wurtzites' optical permittivity, 12% on 11 values (mark 10%) and 37% on 5 changes with doping (mark 50%), which misses.", "For ZnO and its alloys alone, the sizes were off by these amounts: static permittivity +12 to +18% (2 values); constants e +9 to +43% (3 values); constants d +71 to +122% (2 values); stiffness −19 to +14% (5 values); optical permittivity +13 to +20% (7 values).", "Most alloys' measured values are films' or resonators', and laboratories differ by up to about half, so that error may not all be the method's. Strained films, GaN's piezoelectric constants and hosts other than AlN, GaN and ZnO weren't checked against measurements.", "Against denser k-meshes, in three alloys, the semilocal permittivities, stiffnesses and e33 moved by 0.2% at most, and the shears' e by under 2%.", "In 8 polar cells VASP, along our DFT code's patterns of shifts, differed on average by 12.6% in the ions' part of ε33, 1.2% in e33 and 0.3% in C33.", "In 12 nitride alloys, the standard deviation between two or three quasi-random arrangements was 0 to 8% in e33, 1 to 12% in d33f and 0 to 5% in ε33."], "phases": {"wurtzite": {"static_permittivity_33": {"r²SCAN+rVV10": 7.59, "r²SCAN": 7.65, "PBEsol": 8.24, "LDA": 7.82, "HSE06": 7.52}, "static_permittivity_11": {"r²SCAN+rVV10": 6.9, "r²SCAN": 6.97, "PBEsol": 7.6, "LDA": 7.21, "HSE06": 6.71}, "optical_permittivity_33": {"r²SCAN+rVV10": 3.42, "r²SCAN": 3.4, "PBEsol": 3.78, "LDA": 3.7, "HSE06": 3.19}, "optical_permittivity_11": {"r²SCAN+rVV10": 3.49, "r²SCAN": 3.46, "PBEsol": 3.89, "LDA": 3.8, "HSE06": 3.2}, "e33_C_per_m2": {"r²SCAN+rVV10": 1.58, "r²SCAN": 1.51, "PBEsol": 1.52, "LDA": 1.6, "HSE06": 1.45}, "e31_C_per_m2": {"r²SCAN+rVV10": -0.64, "r²SCAN": -0.62, "PBEsol": -0.62, "LDA": -0.65, "HSE06": -0.59}, "e15_C_per_m2": {"r²SCAN+rVV10": -0.47, "r²SCAN": -0.45, "PBEsol": -0.45, "LDA": -0.48, "HSE06": -0.42}, "d33_pm_per_V": {"r²SCAN+rVV10": 17.8, "r²SCAN": 16.2, "PBEsol": 17.3, "LDA": 17.6, "HSE06": 14.5}, "d31_pm_per_V": {"r²SCAN+rVV10": -7.7, "r²SCAN": -7.0, "PBEsol": -7.5, "LDA": -7.6, "HSE06": -6.2}, "d15_pm_per_V": {"r²SCAN+rVV10": -10.1, "r²SCAN": -9.5, "PBEsol": -10.5, "LDA": -10.7, "HSE06": -8.3}, "d33f_pm_per_V": {"r²SCAN+rVV10": 8.75, "r²SCAN": 8.35, "PBEsol": 8.79, "LDA": 8.62, "HSE06": 7.9}, "e31f_C_per_m2": {"r²SCAN+rVV10": -1.57, "r²SCAN": -1.47, "PBEsol": -1.48, "LDA": -1.6, "HSE06": -1.36}, "thickness_coupling_kt2_percent": {"r²SCAN+rVV10": 17.0, "r²SCAN": 15.7, "PBEsol": 15.5, "LDA": 16.6, "HSE06": 14.7}, "C33_GPa": {"r²SCAN+rVV10": 180, "r²SCAN": 181, "PBEsol": 173, "LDA": 185, "HSE06": 183}, "C11_GPa": {"r²SCAN+rVV10": 209, "r²SCAN": 208, "PBEsol": 198, "LDA": 214, "HSE06": 210}, "C12_GPa": {"r²SCAN+rVV10": 120, "r²SCAN": 116, "PBEsol": 112, "LDA": 125, "HSE06": 112}, "C13_GPa": {"r²SCAN+rVV10": 106, "r²SCAN": 102, "PBEsol": 98, "LDA": 110, "HSE06": 98}, "C44_GPa": {"r²SCAN+rVV10": 46, "r²SCAN": 47, "PBEsol": 43, "LDA": 45, "HSE06": 50}, "sound_speed_along_c_km_per_s": {"r²SCAN+rVV10": 7.1, "r²SCAN": 7.09, "PBEsol": 6.91, "LDA": 7.08, "HSE06": 7.11}, "gap_eV": {"r²SCAN+rVV10": 2.1, "r²SCAN": 2.14, "PBEsol": 1.56, "LDA": 1.66, "HSE06": 3.36}, "lattice_constants_A": {"r²SCAN+rVV10": [3.252, 5.119], "r²SCAN": [3.259, 5.137], "PBEsol": [3.261, 5.137], "LDA": [3.221, 5.075], "HSE06": [3.264, 5.147]}, "what_explains_them_in_r²SCAN+rVV10": {"c_over_a": 1.574, "mean_u": 0.3865, "least_and_most_buckling_of_a_column_A": [0.58, 0.58], "volume_per_cation_site_A3": 23.44, "density_g_per_cm3": 4.31, "by_element": {"Mg": {"coordination": 4.0, "bond_A": 1.964, "bader_charge_e": 1.73, "born_charge_11_33_e": [1.8, 2.12], "shift_against_O_pm_per_MV_per_cm": 0.27, "shift_against_O_pm_per_percent_of_strain": 1.4}, "Zn": {"coordination": 4.0, "bond_A": 1.973, "bader_charge_e": 1.28, "born_charge_11_33_e": [2.08, 1.84], "shift_against_O_pm_per_MV_per_cm": 0.27, "shift_against_O_pm_per_percent_of_strain": 1.45}, "O": {"coordination": 4.0, "bond_A": 1.969, "bader_charge_e": -1.51, "born_charge_11_33_e": [-1.94, -1.98]}}, "effective_polar_frequency_11_33_per_cm": [456, 428], "ions'_part_of_the_permittivity_33": {"linear": 4.17, "between fields of ±1 MV/cm": 4.17}, "with_the_ions_clamped": {"e33_C_per_m2": -0.36, "C33_GPa": 283}, "ions'_part_of_e33_C_per_m2": {"linear": 1.93, "between strains of ±0.5%": 1.93}}, "second_code": {"method": "VASP 6.6.1, in r²SCAN+rVV10 at 600 eV on a shifted 2×2×2 k-mesh, from its own forces, stresses and Berry phases at our DFT code's structure, with the ions free only along our DFT code's patterns of shifts", "ions'_part_of_the_permittivity_33": {"our DFT code": 4.17, "VASP": 4.09}, "e33_C_per_m2": {"our DFT code": 1.58, "VASP": 1.6}, "C33_GPa": {"our DFT code": 180, "VASP": 179}}}}, "changes": {"from": "ZnO with Mg on 50% of the cation sites, stress-free", "the wurtzite phase's static permittivity along c": {"r²SCAN+rVV10": -0.17, "r²SCAN": -0.18, "PBEsol": -0.19, "LDA": -0.15, "HSE06": -0.14, "methods_agree_on_the_sign": "yes"}, "the wurtzite phase's e33, in C/m²": {"r²SCAN+rVV10": 0.04, "r²SCAN": 0.03, "PBEsol": 0.04, "LDA": 0.04, "HSE06": 0.04, "methods_agree_on_the_sign": "yes"}, "the wurtzite phase's d33 with its plane clamped, in pm/V": {"r²SCAN+rVV10": 0.25, "r²SCAN": 0.29, "PBEsol": 0.29, "LDA": 0.32, "HSE06": 0.26, "methods_agree_on_the_sign": "yes"}, "the wurtzite phase's thickness coupling kt², in %": {"r²SCAN+rVV10": 1.0, "r²SCAN": 1.0, "PBEsol": 1.1, "LDA": 1.1, "HSE06": 1.0, "methods_agree_on_the_sign": "yes"}, "the wurtzite phase's C33, in GPa": {"r²SCAN+rVV10": -2, "r²SCAN": -2, "PBEsol": -1, "LDA": -3, "HSE06": -2, "methods_agree_on_the_sign": "too close to tell"}}, "r²SCAN+rVV10_structure_of_the_wurtzite_phase": {"cell_A": [[9.755, 0.0, 0.0], [0.0, 11.264, 0.0], [0.0, 0.0, 10.239]], "fractional_positions": {"Mg": "0.0000 0.0000 0.9987; 0.1667 0.2500 0.9987; 0.0000 0.1667 0.2484; 0.1667 0.4167 0.2484; 0.0000 0.5000 0.9987; 0.1667 0.7500 0.9987; 0.0000 0.6667 0.2484; 0.1667 0.9167 0.2484; 0.3333 0.0000 0.9987; 0.5000 0.2500 0.9987; 0.3333 0.1667 0.2484; 0.5000 0.4167 0.2484; 0.3333 0.5000 0.9987; 0.5000 0.7500 0.9987; 0.3333 0.6667 0.2484; 0.5000 0.9167 0.2484; 0.6667 0.0000 0.9987; 0.8333 0.2500 0.9987; 0.6667 0.1667 0.2484; 0.8333 0.4167 0.2484; 0.6667 0.5000 0.9987; 0.8333 0.7500 0.9987; 0.6667 0.6667 0.2484; 0.8333 0.9167 0.2484", "Zn": "0.0000 0.0000 0.5009; 0.1667 0.2500 0.5009; 0.0000 0.1667 0.7520; 0.1667 0.4167 0.7520; 0.0000 0.5000 0.5009; 0.1667 0.7500 0.5009; 0.0000 0.6667 0.7520; 0.1667 0.9167 0.7520; 0.3333 0.0000 0.5009; 0.5000 0.2500 0.5009; 0.3333 0.1667 0.7520; 0.5000 0.4167 0.7520; 0.3333 0.5000 0.5009; 0.5000 0.7500 0.5009; 0.3333 0.6667 0.7520; 0.5000 0.9167 0.7520; 0.6667 0.0000 0.5009; 0.8333 0.2500 0.5009; 0.6667 0.1667 0.7520; 0.8333 0.4167 0.7520; 0.6667 0.5000 0.5009; 0.8333 0.7500 0.5009; 0.6667 0.6667 0.7520; 0.8333 0.9167 0.7520", "O": "0.0000 0.0000 0.1915; 0.1667 0.2500 0.1915; 0.0000 0.1667 0.4417; 0.1667 0.4167 0.4417; 0.0000 0.0000 0.6945; 0.1667 0.2500 0.6945; 0.0000 0.1667 0.9453; 0.1667 0.4167 0.9453; 0.0000 0.5000 0.1915; 0.1667 0.7500 0.1915; 0.0000 0.6667 0.4417; 0.1667 0.9167 0.4417; 0.0000 0.5000 0.6945; 0.1667 0.7500 0.6945; 0.0000 0.6667 0.9453; 0.1667 0.9167 0.9453; 0.3333 0.0000 0.1915; 0.5000 0.2500 0.1915; 0.3333 0.1667 0.4417; 0.5000 0.4167 0.4417; 0.3333 0.0000 0.6945; 0.5000 0.2500 0.6945; 0.3333 0.1667 0.9453; 0.5000 0.4167 0.9453; 0.3333 0.5000 0.1915; 0.5000 0.7500 0.1915; 0.3333 0.6667 0.4417; 0.5000 0.9167 0.4417; 0.3333 0.5000 0.6945; 0.5000 0.7500 0.6945; 0.3333 0.6667 0.9453; 0.5000 0.9167 0.9453; 0.6667 0.0000 0.1915; 0.8333 0.2500 0.1915; 0.6667 0.1667 0.4417; 0.8333 0.4167 0.4417; 0.6667 0.0000 0.6945; 0.8333 0.2500 0.6945; 0.6667 0.1667 0.9453; 0.8333 0.4167 0.9453; 0.6667 0.5000 0.1915; 0.8333 0.7500 0.1915; 0.6667 0.6667 0.4417; 0.8333 0.9167 0.4417; 0.6667 0.5000 0.6945; 0.8333 0.7500 0.6945; 0.6667 0.6667 0.9453; 0.8333 0.9167 0.9453"}}, "run_times": ["one phase's search with PET-MAD, and its r²SCAN+rVV10 relaxations in our DFT code, 2 runs (96 atoms): 121 to 192 s each on 8 vCPUs (AMD EPYC, Intel Xeon).", "r²SCAN+rVV10 relaxations and responses to fields and strains, for 1 phase, in our DFT code (96 atoms): 3,592 s on 16 vCPUs (Intel Xeon).", "the phases relaxed again in r²SCAN, in our DFT code, with steps from PET-MAD (96 atoms): 44 s on 8 vCPUs (AMD EPYC).", "r²SCAN relaxations and responses to fields and strains, for 1 phase, in our DFT code (96 atoms): 3,474 s on 16 vCPUs (Intel Xeon).", "the phases relaxed again in PBEsol, in our DFT code, with steps from PET-MAD (96 atoms): 36 s on 8 vCPUs (AMD EPYC).", "PBEsol relaxations and responses to fields and strains, for 1 phase, in our DFT code (96 atoms): 2,836 s on 16 vCPUs (Intel Xeon).", "the phases relaxed again in LDA, in our DFT code, with steps from PET-MAD (96 atoms): 43 s on 8 vCPUs (AMD EPYC).", "LDA relaxations and responses to fields and strains, for 1 phase, in our DFT code (96 atoms): 1,425 s on 16 vCPUs (AMD EPYC).", "HSE06 relaxations and responses to fields and strains, for 1 phase, in our DFT code (96 atoms): 11,442 s on 16 vCPUs (AMD EPYC)."]}